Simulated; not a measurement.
{"series": "HF splitting across Ge–Se in amorphous films", "what_changes": "the film", "about": "These values are gathered from the members' own records, and the series may have further members that aren't given here. A pair of members is compared in the methods that have both. The methods disagree on it if two put it in opposite orders, each by more than any stated margin, and it's otherwise too close to tell if one is within that margin. Signs are counted likewise. A percentage is null where the mean size is within the margin. Agreement between methods doesn't show that they're right.", "quantities": [{"quantity": "the lowest top over the free gas, in eV", "methods_and_checks": ["Plane-wave PAW DFT in VASP 6.6.1, at Γ, in periodic amorphous cells with no surface, which a learned potential quenched or annealed and DFT relaxed. The learned potential PET-MAD searched the bonds, and r²SCAN+rVV10 repeated a few. The other methods are single points at its structures. A molecule H–Y splits across a bond M–X, to give M–Y and X–H. It reacts, with no second one to help it, and energies have no zero-point term. A top is a path's highest saddle, and its barrier counts from the lowest minimum found before it, inside the film. A lowest value is among the few bonds that DFT repeated, and a typical one is a mean over about three near the potential's median. Energies over the free gas include the strain of making room in a cell of fixed volume, which a surface would spare, and which can outweigh the bonds' own energies in a dense film or for a large molecule. At a metal, Y usually ends among several cations, of which M is only one and needn't be the nearest, so a film's different bonds can give much the same products. In a silicate X may have no second Si, so that the reaction there cuts no bridge between two Si. These reactions missed our thin check against measurements: the lowest energies of reaction were about 1.1 eV (530%) too low, the measured ones lay between our lowest and typical ones, and one of three orders was wrong. In small molecules all four functionals put such tops about 0.2 eV (15%) under CCSD(T)'s, so their agreement doesn't bound the error. A typical value is also unsure by about 0.2 eV (11 to 27%), from the choice of bonds. In films with a metal, a harder search moved values by up to 0.4 eV (about half their size), and a large molecule's typical ones by far more."], "members": [{"member": "amorphous GeSe", "note": "M and X stay bonded.", "r²SCAN+rVV10": 0.19, "r²SCAN": 0.35, "rev-vdW-DF2": 0.04, "PBE0-D3(BJ)": 0.42}, {"member": "amorphous GeSe₂", "r²SCAN+rVV10": 0.35, "r²SCAN": 0.49, "rev-vdW-DF2": 0.33, "PBE0-D3(BJ)": 0.43}], "agreement": {"margin": 0.1, "all methods": {"on_each_member's_sign": {"agree": 1, "disagree": 0, "too_close_to_tell": 1}, "on_each_pair's_order": {"agree": 0, "disagree": 0, "too_close_to_tell": 1}}, "r²SCAN against r²SCAN+rVV10": {"on_each_member's_sign": {"agree": 2, "disagree": 0}, "on_each_pair's_order": {"agree": 1, "disagree": 0}, "mean_difference": 0.15, "mean_absolute_difference_as_percent_of_the_mean_size": 55.6, "mean_absolute_difference_in_changes_between_members_as_percent_of_their_mean_size": 12.5}, "rev-vdW-DF2 against r²SCAN+rVV10": {"on_each_member's_sign": {"agree": 1, "disagree": 0, "too_close_to_tell": 1}, "on_each_pair's_order": {"agree": 1, "disagree": 0}, "mean_difference": -0.085, "mean_absolute_difference_as_percent_of_the_mean_size": 31.5, "mean_absolute_difference_in_changes_between_members_as_percent_of_their_mean_size": 81.3}, "PBE0-D3(BJ) against r²SCAN+rVV10": {"on_each_member's_sign": {"agree": 2, "disagree": 0}, "on_each_pair's_order": {"agree": 0, "disagree": 0, "too_close_to_tell": 1}, "mean_difference": 0.155, "mean_absolute_difference_as_percent_of_the_mean_size": 57.4, "mean_absolute_difference_in_changes_between_members_as_percent_of_their_mean_size": 93.7}}}, {"quantity": "the barrier at the bond with the lowest top, in eV", "methods_and_checks": ["Plane-wave PAW DFT in VASP 6.6.1, at Γ, in periodic amorphous cells with no surface, which a learned potential quenched or annealed and DFT relaxed. The learned potential PET-MAD searched the bonds, and r²SCAN+rVV10 repeated a few. The other methods are single points at its structures. A molecule H–Y splits across a bond M–X, to give M–Y and X–H. It reacts, with no second one to help it, and energies have no zero-point term. A top is a path's highest saddle, and its barrier counts from the lowest minimum found before it, inside the film. A lowest value is among the few bonds that DFT repeated, and a typical one is a mean over about three near the potential's median. Energies over the free gas include the strain of making room in a cell of fixed volume, which a surface would spare, and which can outweigh the bonds' own energies in a dense film or for a large molecule. At a metal, Y usually ends among several cations, of which M is only one and needn't be the nearest, so a film's different bonds can give much the same products. In a silicate X may have no second Si, so that the reaction there cuts no bridge between two Si. These reactions missed our thin check against measurements: the lowest energies of reaction were about 1.1 eV (530%) too low, the measured ones lay between our lowest and typical ones, and one of three orders was wrong. In small molecules all four functionals put such tops about 0.2 eV (15%) under CCSD(T)'s, so their agreement doesn't bound the error. A typical value is also unsure by about 0.2 eV (11 to 27%), from the choice of bonds. In films with a metal, a harder search moved values by up to 0.4 eV (about half their size), and a large molecule's typical ones by far more."], "members": [{"member": "amorphous GeSe", "note": "M and X stay bonded.", "r²SCAN+rVV10": 0.57, "r²SCAN": 0.57, "rev-vdW-DF2": 0.37, "PBE0-D3(BJ)": 0.69}, {"member": "amorphous GeSe₂", "r²SCAN+rVV10": 0.5, "r²SCAN": 0.5, "rev-vdW-DF2": 0.41, "PBE0-D3(BJ)": 0.5}], "agreement": {"margin": 0.1, "all methods": {"on_each_member's_sign": {"agree": 2, "disagree": 0}, "on_each_pair's_order": {"agree": 0, "disagree": 0, "too_close_to_tell": 1}}, "r²SCAN against r²SCAN+rVV10": {"on_each_member's_sign": {"agree": 2, "disagree": 0}, "on_each_pair's_order": {"agree": 0, "disagree": 0, "too_close_to_tell": 1}, "mean_difference": 0.0, "mean_absolute_difference_as_percent_of_the_mean_size": 0.0, "mean_absolute_difference_in_changes_between_members_as_percent_of_their_mean_size": null}, "rev-vdW-DF2 against r²SCAN+rVV10": {"on_each_member's_sign": {"agree": 2, "disagree": 0}, "on_each_pair's_order": {"agree": 0, "disagree": 0, "too_close_to_tell": 1}, "mean_difference": -0.145, "mean_absolute_difference_as_percent_of_the_mean_size": 27.1, "mean_absolute_difference_in_changes_between_members_as_percent_of_their_mean_size": null}, "PBE0-D3(BJ) against r²SCAN+rVV10": {"on_each_member's_sign": {"agree": 2, "disagree": 0}, "on_each_pair's_order": {"agree": 0, "disagree": 0, "too_close_to_tell": 1}, "mean_difference": 0.06, "mean_absolute_difference_as_percent_of_the_mean_size": 11.2, "mean_absolute_difference_in_changes_between_members_as_percent_of_their_mean_size": null}}}, {"quantity": "the lowest energy of reaction, in eV", "methods_and_checks": ["Plane-wave PAW DFT in VASP 6.6.1, at Γ, in periodic amorphous cells with no surface, which a learned potential quenched or annealed and DFT relaxed. The learned potential PET-MAD searched the bonds, and r²SCAN+rVV10 repeated a few. The other methods are single points at its structures. A molecule H–Y splits across a bond M–X, to give M–Y and X–H. It reacts, with no second one to help it, and energies have no zero-point term. A top is a path's highest saddle, and its barrier counts from the lowest minimum found before it, inside the film. A lowest value is among the few bonds that DFT repeated, and a typical one is a mean over about three near the potential's median. Energies over the free gas include the strain of making room in a cell of fixed volume, which a surface would spare, and which can outweigh the bonds' own energies in a dense film or for a large molecule. At a metal, Y usually ends among several cations, of which M is only one and needn't be the nearest, so a film's different bonds can give much the same products. In a silicate X may have no second Si, so that the reaction there cuts no bridge between two Si. These reactions missed our thin check against measurements: the lowest energies of reaction were about 1.1 eV (530%) too low, the measured ones lay between our lowest and typical ones, and one of three orders was wrong. In small molecules all four functionals put such tops about 0.2 eV (15%) under CCSD(T)'s, so their agreement doesn't bound the error. A typical value is also unsure by about 0.2 eV (11 to 27%), from the choice of bonds. In films with a metal, a harder search moved values by up to 0.4 eV (about half their size), and a large molecule's typical ones by far more."], "members": [{"member": "amorphous GeSe", "r²SCAN+rVV10": -0.28, "r²SCAN": -0.13, "rev-vdW-DF2": -0.11, "PBE0-D3(BJ)": -0.08}, {"member": "amorphous GeSe₂", "r²SCAN+rVV10": -0.3, "r²SCAN": -0.19, "rev-vdW-DF2": -0.22, "PBE0-D3(BJ)": -0.1}], "agreement": {"margin": 0.1, "all methods": {"on_each_member's_sign": {"agree": 0, "disagree": 0, "too_close_to_tell": 2}, "on_each_pair's_order": {"agree": 0, "disagree": 0, "too_close_to_tell": 1}}, "r²SCAN against r²SCAN+rVV10": {"on_each_member's_sign": {"agree": 2, "disagree": 0}, "on_each_pair's_order": {"agree": 0, "disagree": 0, "too_close_to_tell": 1}, "mean_difference": 0.13, "mean_absolute_difference_as_percent_of_the_mean_size": 44.8, "mean_absolute_difference_in_changes_between_members_as_percent_of_their_mean_size": null}, "rev-vdW-DF2 against r²SCAN+rVV10": {"on_each_member's_sign": {"agree": 2, "disagree": 0}, "on_each_pair's_order": {"agree": 0, "disagree": 0, "too_close_to_tell": 1}, "mean_difference": 0.125, "mean_absolute_difference_as_percent_of_the_mean_size": 43.1, "mean_absolute_difference_in_changes_between_members_as_percent_of_their_mean_size": null}, "PBE0-D3(BJ) against r²SCAN+rVV10": {"on_each_member's_sign": {"agree": 0, "disagree": 0, "too_close_to_tell": 2}, "on_each_pair's_order": {"agree": 0, "disagree": 0, "too_close_to_tell": 1}, "mean_difference": 0.2, "mean_absolute_difference_as_percent_of_the_mean_size": 69.0, "mean_absolute_difference_in_changes_between_members_as_percent_of_their_mean_size": null}}}, {"quantity": "a typical top over the free gas, in eV", "methods_and_checks": ["Plane-wave PAW DFT in VASP 6.6.1, at Γ, in periodic amorphous cells with no surface, which a learned potential quenched or annealed and DFT relaxed. The learned potential PET-MAD searched the bonds, and r²SCAN+rVV10 repeated a few. The other methods are single points at its structures. A molecule H–Y splits across a bond M–X, to give M–Y and X–H. It reacts, with no second one to help it, and energies have no zero-point term. A top is a path's highest saddle, and its barrier counts from the lowest minimum found before it, inside the film. A lowest value is among the few bonds that DFT repeated, and a typical one is a mean over about three near the potential's median. Energies over the free gas include the strain of making room in a cell of fixed volume, which a surface would spare, and which can outweigh the bonds' own energies in a dense film or for a large molecule. At a metal, Y usually ends among several cations, of which M is only one and needn't be the nearest, so a film's different bonds can give much the same products. In a silicate X may have no second Si, so that the reaction there cuts no bridge between two Si. These reactions missed our thin check against measurements: the lowest energies of reaction were about 1.1 eV (530%) too low, the measured ones lay between our lowest and typical ones, and one of three orders was wrong. In small molecules all four functionals put such tops about 0.2 eV (15%) under CCSD(T)'s, so their agreement doesn't bound the error. A typical value is also unsure by about 0.2 eV (11 to 27%), from the choice of bonds. In films with a metal, a harder search moved values by up to 0.4 eV (about half their size), and a large molecule's typical ones by far more."], "members": [{"member": "amorphous GeSe", "note": "It's over 3 bonds. The potential found a path of this reaction's own at only 15 of 24 random bonds. M and X stay bonded at 1 of them.", "r²SCAN+rVV10": 1.07, "r²SCAN": 1.22, "rev-vdW-DF2": 1.04, "PBE0-D3(BJ)": 1.29}, {"member": "amorphous GeSe₂", "note": "It's over 3 bonds. A doubt at one of them: With the gas taken from the path's start, the film relaxes to a form 0.29 eV over its first, so energies over the bare film may be too high by as much, and the barrier off by as much. The path's stretches weren't all joined by saddles' own descents, so it may have a further hump.", "r²SCAN+rVV10": 0.94, "r²SCAN": 1.09, "rev-vdW-DF2": 0.92, "PBE0-D3(BJ)": 1.17}], "agreement": {"margin": 0.1, "all methods": {"on_each_member's_sign": {"agree": 2, "disagree": 0}, "on_each_pair's_order": {"agree": 1, "disagree": 0}}, "r²SCAN against r²SCAN+rVV10": {"on_each_member's_sign": {"agree": 2, "disagree": 0}, "on_each_pair's_order": {"agree": 1, "disagree": 0}, "mean_difference": 0.15, "mean_absolute_difference_as_percent_of_the_mean_size": 14.9, "mean_absolute_difference_in_changes_between_members_as_percent_of_their_mean_size": 0.0}, "rev-vdW-DF2 against r²SCAN+rVV10": {"on_each_member's_sign": {"agree": 2, "disagree": 0}, "on_each_pair's_order": {"agree": 1, "disagree": 0}, "mean_difference": -0.025, "mean_absolute_difference_as_percent_of_the_mean_size": 2.5, "mean_absolute_difference_in_changes_between_members_as_percent_of_their_mean_size": 7.7}, "PBE0-D3(BJ) against r²SCAN+rVV10": {"on_each_member's_sign": {"agree": 2, "disagree": 0}, "on_each_pair's_order": {"agree": 1, "disagree": 0}, "mean_difference": 0.225, "mean_absolute_difference_as_percent_of_the_mean_size": 22.4, "mean_absolute_difference_in_changes_between_members_as_percent_of_their_mean_size": 7.7}}}, {"quantity": "a typical barrier, in eV", "methods_and_checks": ["Plane-wave PAW DFT in VASP 6.6.1, at Γ, in periodic amorphous cells with no surface, which a learned potential quenched or annealed and DFT relaxed. The learned potential PET-MAD searched the bonds, and r²SCAN+rVV10 repeated a few. The other methods are single points at its structures. A molecule H–Y splits across a bond M–X, to give M–Y and X–H. It reacts, with no second one to help it, and energies have no zero-point term. A top is a path's highest saddle, and its barrier counts from the lowest minimum found before it, inside the film. A lowest value is among the few bonds that DFT repeated, and a typical one is a mean over about three near the potential's median. Energies over the free gas include the strain of making room in a cell of fixed volume, which a surface would spare, and which can outweigh the bonds' own energies in a dense film or for a large molecule. At a metal, Y usually ends among several cations, of which M is only one and needn't be the nearest, so a film's different bonds can give much the same products. In a silicate X may have no second Si, so that the reaction there cuts no bridge between two Si. These reactions missed our thin check against measurements: the lowest energies of reaction were about 1.1 eV (530%) too low, the measured ones lay between our lowest and typical ones, and one of three orders was wrong. In small molecules all four functionals put such tops about 0.2 eV (15%) under CCSD(T)'s, so their agreement doesn't bound the error. A typical value is also unsure by about 0.2 eV (11 to 27%), from the choice of bonds. In films with a metal, a harder search moved values by up to 0.4 eV (about half their size), and a large molecule's typical ones by far more."], "members": [{"member": "amorphous GeSe", "note": "It's over 3 bonds. The potential found a path of this reaction's own at only 15 of 24 random bonds. M and X stay bonded at 1 of them.", "r²SCAN+rVV10": 1.2, "r²SCAN": 1.22, "rev-vdW-DF2": 1.07, "PBE0-D3(BJ)": 1.34}, {"member": "amorphous GeSe₂", "note": "It's over 3 bonds. A doubt at one of them: With the gas taken from the path's start, the film relaxes to a form 0.29 eV over its first, so energies over the bare film may be too high by as much, and the barrier off by as much. The path's stretches weren't all joined by saddles' own descents, so it may have a further hump.", "r²SCAN+rVV10": 1.32, "r²SCAN": 1.33, "rev-vdW-DF2": 1.24, "PBE0-D3(BJ)": 1.45}], "agreement": {"margin": 0.1, "all methods": {"on_each_member's_sign": {"agree": 2, "disagree": 0}, "on_each_pair's_order": {"agree": 1, "disagree": 0}}, "r²SCAN against r²SCAN+rVV10": {"on_each_member's_sign": {"agree": 2, "disagree": 0}, "on_each_pair's_order": {"agree": 1, "disagree": 0}, "mean_difference": 0.015, "mean_absolute_difference_as_percent_of_the_mean_size": 1.2, "mean_absolute_difference_in_changes_between_members_as_percent_of_their_mean_size": 8.3}, "rev-vdW-DF2 against r²SCAN+rVV10": {"on_each_member's_sign": {"agree": 2, "disagree": 0}, "on_each_pair's_order": {"agree": 1, "disagree": 0}, "mean_difference": -0.105, "mean_absolute_difference_as_percent_of_the_mean_size": 8.3, "mean_absolute_difference_in_changes_between_members_as_percent_of_their_mean_size": 41.7}, "PBE0-D3(BJ) against r²SCAN+rVV10": {"on_each_member's_sign": {"agree": 2, "disagree": 0}, "on_each_pair's_order": {"agree": 1, "disagree": 0}, "mean_difference": 0.135, "mean_absolute_difference_as_percent_of_the_mean_size": 10.7, "mean_absolute_difference_in_changes_between_members_as_percent_of_their_mean_size": 8.3}}}, {"quantity": "a typical energy of reaction, in eV", "methods_and_checks": ["Plane-wave PAW DFT in VASP 6.6.1, at Γ, in periodic amorphous cells with no surface, which a learned potential quenched or annealed and DFT relaxed. The learned potential PET-MAD searched the bonds, and r²SCAN+rVV10 repeated a few. The other methods are single points at its structures. A molecule H–Y splits across a bond M–X, to give M–Y and X–H. It reacts, with no second one to help it, and energies have no zero-point term. A top is a path's highest saddle, and its barrier counts from the lowest minimum found before it, inside the film. A lowest value is among the few bonds that DFT repeated, and a typical one is a mean over about three near the potential's median. Energies over the free gas include the strain of making room in a cell of fixed volume, which a surface would spare, and which can outweigh the bonds' own energies in a dense film or for a large molecule. At a metal, Y usually ends among several cations, of which M is only one and needn't be the nearest, so a film's different bonds can give much the same products. In a silicate X may have no second Si, so that the reaction there cuts no bridge between two Si. These reactions missed our thin check against measurements: the lowest energies of reaction were about 1.1 eV (530%) too low, the measured ones lay between our lowest and typical ones, and one of three orders was wrong. In small molecules all four functionals put such tops about 0.2 eV (15%) under CCSD(T)'s, so their agreement doesn't bound the error. A typical value is also unsure by about 0.2 eV (11 to 27%), from the choice of bonds. In films with a metal, a harder search moved values by up to 0.4 eV (about half their size), and a large molecule's typical ones by far more."], "members": [{"member": "amorphous GeSe", "note": "It's over 3 bonds. The potential found a path of this reaction's own at only 15 of 24 random bonds. M and X stay bonded at 1 of them.", "r²SCAN+rVV10": 0.57, "r²SCAN": 0.72, "rev-vdW-DF2": 0.59, "PBE0-D3(BJ)": 0.76}, {"member": "amorphous GeSe₂", "note": "It's over 3 bonds. A doubt at one of them: With the gas taken from the path's start, the film relaxes to a form 0.29 eV over its first, so energies over the bare film may be too high by as much, and the barrier off by as much.", "r²SCAN+rVV10": 0.27, "r²SCAN": 0.41, "rev-vdW-DF2": 0.32, "PBE0-D3(BJ)": 0.41}], "agreement": {"margin": 0.1, "all methods": {"on_each_member's_sign": {"agree": 2, "disagree": 0}, "on_each_pair's_order": {"agree": 1, "disagree": 0}}, "r²SCAN against r²SCAN+rVV10": {"on_each_member's_sign": {"agree": 2, "disagree": 0}, "on_each_pair's_order": {"agree": 1, "disagree": 0}, "mean_difference": 0.145, "mean_absolute_difference_as_percent_of_the_mean_size": 34.5, "mean_absolute_difference_in_changes_between_members_as_percent_of_their_mean_size": 3.3}, "rev-vdW-DF2 against r²SCAN+rVV10": {"on_each_member's_sign": {"agree": 2, "disagree": 0}, "on_each_pair's_order": {"agree": 1, "disagree": 0}, "mean_difference": 0.035, "mean_absolute_difference_as_percent_of_the_mean_size": 8.3, "mean_absolute_difference_in_changes_between_members_as_percent_of_their_mean_size": 10.0}, "PBE0-D3(BJ) against r²SCAN+rVV10": {"on_each_member's_sign": {"agree": 2, "disagree": 0}, "on_each_pair's_order": {"agree": 1, "disagree": 0}, "mean_difference": 0.165, "mean_absolute_difference_as_percent_of_the_mean_size": 39.3, "mean_absolute_difference_in_changes_between_members_as_percent_of_their_mean_size": 16.7}}}]}